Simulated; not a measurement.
{"formula": "K2Fe(SO4)F3", "space_group": "Pbcn", "property": "relaxed structure and formation energy", "method": {"name": "r²SCAN+U (U = 2.5 eV on Fe)", "program": "dft", "known_error": "On oxides and halides with a U in our tests, it missed measured formation enthalpies by 0.03 eV per atom and volumes by 1% on average. Its competing phases and elements may have used any of our builds. Put on one zero, their energies agreed within 0.13 meV per atom in nine of ten, but about one magnetic run in fifty ended in another state."}, "notes": ["A learned potential took the relaxation's first steps, and DFT finished it. No distortion of lower symmetry was looked for, except any that an order of spins or orbitals brings, so the crystal may be unstable against one.", "The hull is built from a list of measured and predicted phases of these elements, in the same method. Most of those were relaxed by a learned potential and then loosely by DFT, which in a few left the potential's cell as it was.", "The energies of the metals with a U, and of O₂, F₂ and Cl₂, each have a shift that is fitted to measured formation enthalpies.", "In our tests on fluorides of Cr and Co, the method favoured the metal's higher valence by about 0.2 eV per metal atom, which bears on the energy above the hull.", "A label such as O1 counts that element's sites, in the structure's order.", "The formation energy is relative to bcc K, Fe's fitted energy, orthorhombic S₈, O₂'s fitted energy and F₂'s fitted energy.", "Our list of phases has no other structure of this formula, so none was compared.", "In our tests on oxides, the gap in r²SCAN with a U missed measured ones by 0.5 eV on average, and was about as often too wide as too narrow.", "r²SCAN+U can choose the wrong magnetic order, or give one to a crystal that really has none."], "values": {"formation_energy_eV_per_atom": -2.348, "energy_above_hull_meV_per_atom": 0, "band_gap_eV": 2.9, "gap_is_direct": true, "least_direct_gap_eV": 2.9, "density_g_per_cm3": 2.89, "volume_Å3_per_atom": 15.01, "magnetic_order": "antiferromagnetic", "kind_of_order_is_decided_in_this_method": true, "net_moment_μB_per_formula_unit": 0.0, "dimensions_of_bonding": 3, "is_polar": false, "nearest_neighbours_Å": {"S–O": 1.46, "Fe–F": 1.9, "K–O": 2.69}, "neighbours": {"K": "5 O (3 at 2.69 to 2.84 and 2 at 3.20 to 3.50 Å) and 4 F at 2.72 to 2.91 Å [1 more O at 3.64 Å]", "Fe": "4 F (2 at 1.90 and 2 at 1.99 Å) and 2 O at 2.01 Å [FeF₄O₂ octahedron]", "S": "4 O (2 at 1.46 and 2 at 1.51 Å)", "O1": "1 S at 1.51 Å, 1 Fe at 2.01 Å (S–O–Fe 130°) and 2 K at 2.77 and 3.50 Å", "O2": "1 S at 1.46 Å and 3 K (1 at 2.69, 1 at 2.84 and 1 at 3.20 Å)", "F1": "2 Fe at 1.99 Å (129° apart) and 2 K at 2.91 Å", "F2": "1 Fe at 1.90 Å and 3 K (1 at 2.72, 1 at 2.75 and 1 at 2.89 Å)"}, "shortest_distances_of_other_pairs_Å": {"K–S": 3.56, "Fe–Fe": 3.58, "K–Fe": 3.75, "K–K": 3.99}, "lowest_mixture_of_other_formulas": [{"formula": "K3Fe(SO4)3", "space_group": "R-3", "share_of_atoms": 0.576, "formation_energy_eV_per_atom": -1.919, "structure_is_by_analogy": true}, {"formula": "K2FeF5", "space_group": "C2/m", "share_of_atoms": 0.242, "formation_energy_eV_per_atom": -2.925, "structure_is_from": "the Materials Project"}, {"formula": "KFeF4", "space_group": "Cmcm", "share_of_atoms": 0.182, "formation_energy_eV_per_atom": -2.843, "structure_is_from": "the Materials Project"}], "energy_above_that_mixture_meV_per_atom": -18}, "structure": {"cell": {"a": 10.955, "b": 8.412, "c": 7.167}, "sites": [["K", "8d", 0.1967, 0.3284, 0.1877], ["Fe", "4a", 0, 0, 0], ["S", "4c", 0, 0.6854, 0.25], ["O", "8d", 0.0582, 0.2081, 0.6054], ["O", "8d", 0.0967, 0.4086, 0.8352], ["F", "4c", 0, 0.1027, 0.25], ["F", "8d", 0.1661, 0.0596, 0.9751]], "relaxed_in": "r²SCAN+U (U = 2.5 eV on Fe)", "before_relaxation": {"source": "a calculated one from the Materials Cloud three-dimensional crystals database, as copied in the data set Massive Atomic Diversity", "space_group": "Pbcn", "cell": {"a": 10.951, "b": 8.407, "c": 7.216}, "sites": [["K", "8d", 0.1967, 0.3315, 0.1836], ["Fe", "4a", 0, 0, 0], ["S", "4c", 0, 0.6866, 0.25], ["O", "8d", 0.0593, 0.2062, 0.6062], ["O", "8d", 0.0969, 0.4082, 0.836], ["F", "4c", 0, 0.1067, 0.25], ["F", "8d", 0.166, 0.0613, 0.9741]]}}, "notes_on_the_results": {"notes": ["Through its 2 O and 4 F, Fe shares corners with 2 Fe (Fe–F–Fe 129°) and 2 S. Through its 4 O, S shares corners with 2 Fe. That count leaves out K.", "Occupations of the d shells' natural orbitals, out of 1 for each spin, with U = 2.5 eV on Fe: Fe, majority 1.00, 0.99 × 4 and minority 0.24, 0.19, 0.10, 0.09, 0.07.", "The band gap is direct, at the zone-boundary point k = (0.5, 0, 0.5). The conduction bands are as low at the zone-boundary point k = (0, 0.5, 0.5), to within 0.01 eV. Here k is in the reciprocal axes of the conventional cell."]}, "run_times": {"relaxation_and_ground_state": ["The learned potential PET-OMat, first guess at the structure, which DFT may not use (44 atoms): 17 s on 4 vCPUs (AMD EPYC).", "r²SCAN+U single point, 14 runs (spin-polarised): from 10 s (44 atoms, 16 k-points, light settings) to 50 s (44 atoms, 72 k-points) on 16 vCPUs (AMD EPYC), summing to 5.4 min.", "r²SCAN+U single point (44 atoms, 16 k-points, light settings): 28 s on 4 vCPUs (AMD EPYC).", "r²SCAN+U relaxation, 3 runs (44 atoms, spin-polarised): from 21 s (18 k-points, 7 steps) to 75 s (24 k-points, 8 steps) on 16 vCPUs (AMD EPYC), summing to 2.2 min.", "r²SCAN+U search for the lowest filling of the orbitals (44 atoms, 4 k-points, spin-polarised, light settings): 1.9 min on 4 vCPUs (AMD EPYC).", "r²SCAN+U single point with band energies, 3 runs (44 atoms, 72 k-points, spin-polarised): from 67 s (bands at 48 k-points) to 84 s (bands at 57 k-points) on 16 vCPUs (AMD EPYC), summing to 3.6 min.", "Together these used 3.2 vCPU-hours."]}}